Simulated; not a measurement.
{"material": "amorphous Al₃₉B₂₂Ca₂₀Si₁₉ oxide", "nominal_atomic_percent": {"Al": 15.63, "B": 8.82, "Ca": 8.02, "O": 59.92, "Si": 7.62}, "how_its_cells_were_made": "The learned potential PET-MAD-S 1.6 cooled 6 melts of about 98 atoms (starting temperature 3300 to 4400 K) at 91 to 120 K/ps, with its pressure corrected to DFT's, to 45% of their starting temperature, and then to 300 K in a few ps. VASP, in r²SCAN+rVV10 without spin, then relaxed each glass's atoms and volume at 0 K. Springs kept the hot anions from pairing. So fast a quench leaves more disorder than a real glass has, and the composition may really crystallise or unmix.", "cell": "Number 2 of 6. One cell's values scatter about the glass's.", "atoms_in_the_cell": {"Al": 16, "B": 8, "Ca": 8, "O": 58, "Si": 7}, "structure": {"method": "A learned potential's quench, last relaxed in r²SCAN+rVV10 by our DFT code.", "cubic_cell_side_angstrom": 10.713, "positions_angstrom": {"Al": [[7.46, 9.37, 7.94], [10.36, 3.93, 8.56], [5.48, 5.29, 5.16], [8.32, 5.31, 10.16], [0.27, 6.42, 7.13], [2.12, 0.53, 6.42], [0.76, 4.17, 0.28], [10.51, 0.57, 5.05], [7.6, 3.02, 8.54], [7.34, 3.15, 1.33], [3.28, 5.53, 7.38], [3.33, 3.45, 0.84], [2.8, 2.75, 8.87], [0.81, 8.05, 9.93], [7.0, 10.2, 1.78], [1.6, 5.09, 4.84]], "B": [[6.39, 1.42, 10.53], [9.82, 8.38, 5.24], [1.39, 1.27, 1.03], [10.7, 5.2, 2.91], [8.06, 1.3, 6.47], [5.56, 8.91, 3.86], [1.23, 7.16, 3.07], [5.18, 3.97, 2.9]], "Ca": [[6.02, 6.55, 8.47], [6.35, 6.62, 1.86], [10.12, 0.49, 8.71], [2.42, 1.63, 3.5], [9.84, 8.83, 2.54], [2.44, 8.57, 5.03], [3.27, 9.13, 1.59], [8.79, 3.85, 5.45]], "O": [[7.47, 4.74, 8.7], [4.65, 6.6, 0.54], [0.01, 7.78, 6.04], [0.06, 0.96, 0.78], [7.97, 7.0, 9.89], [7.49, 4.89, 0.91], [5.95, 8.9, 8.77], [5.87, 0.6, 9.57], [6.45, 9.79, 3.38], [7.32, 2.39, 6.92], [8.91, 1.51, 5.43], [8.02, 0.1, 7.16], [8.72, 0.03, 2.11], [3.68, 9.76, 9.74], [2.7, 9.68, 7.16], [9.3, 2.56, 8.65], [0.2, 4.39, 1.92], [4.02, 3.37, 2.41], [10.0, 4.77, 10.11], [6.56, 1.16, 1.14], [1.85, 5.88, 6.43], [7.82, 8.56, 1.23], [2.23, 7.57, 0.13], [1.41, 8.47, 2.87], [10.67, 1.36, 3.39], [0.53, 6.94, 8.7], [1.13, 9.7, 9.33], [3.56, 6.12, 8.97], [1.24, 3.52, 9.22], [6.13, 7.73, 4.5], [6.37, 3.37, 2.77], [6.96, 2.61, 10.17], [1.65, 10.7, 4.8], [5.13, 3.6, 5.47], [0.43, 0.96, 6.72], [1.71, 2.64, 0.92], [5.53, 9.52, 0.76], [7.46, 7.94, 6.88], [9.87, 9.64, 4.79], [10.14, 4.86, 7.1], [8.53, 9.49, 9.37], [8.81, 7.59, 4.63], [7.21, 5.66, 5.45], [2.47, 1.08, 8.44], [3.51, 1.5, 5.89], [3.33, 3.7, 7.41], [10.66, 4.79, 4.25], [4.67, 6.09, 6.5], [2.32, 0.45, 1.51], [5.14, 5.27, 3.42], [10.15, 8.23, 0.29], [2.11, 6.41, 3.8], [0.0, 6.6, 2.69], [2.45, 5.0, 0.45], [8.92, 2.63, 1.73], [4.23, 8.92, 3.7], [2.52, 3.63, 4.9], [4.0, 2.93, 10.09]], "Si": [[8.61, 8.34, 10.53], [3.71, 3.07, 5.9], [7.42, 7.29, 5.4], [9.71, 1.3, 2.06], [2.53, 10.17, 8.7], [5.29, 9.82, 9.92], [3.24, 6.33, 10.56]]}}, "density": {"method": "The volume that VASP's r²SCAN+rVV10 gave after the learned potential's quench.", "known_error": "It was 4% from the measured density (root mean square) in 45 oxide glasses and dense films.", "g_per_cm3": 2.65}, "thermal_conductivity": {"method": "Calculated by the harmonic theory of Allen and Feldman, in r²SCAN+rVV10 without spin, by our plane-wave PAW DFT code. That relaxed the cell's atoms again at its volume, to 0.003 eV/Å, and found its force constants by perturbation theory, at 500 eV and Γ. They were interpolated to 4×4×4 wavevectors, with the long-ranged forces of the Born charges. A mode's diffusivity sums its couplings to the others by the heat flux, and we gave that sum's delta function a Gaussian's standard deviation of 1.5 meV, which is four spacings of the lower half of the modes. The modes have Bose–Einstein statistics, and the structure is frozen at every temperature. Anharmonicity, the long free paths of sound waves, any electrons' heat and a film's interfaces are left out.", "known_error": "It usually reads low, and it failed its check on films. For about 55 bulk oxide glasses at room temperature, it gave a median 0.8 of the measured value, and 0.65 to 1.1 for eight in ten. About a quarter of those were measured as diffusivities, which we multiplied by our own heat capacities. For 19 oxide and nitride films the median was 0.8 too, but that range was 0.5 to 1.6, and it predicted the changes between one laboratory's films no better than assuming none. In–Zn and In–Ga–Zn oxides read 0.45 to 0.75, and no oxide of Hf or Zr could be checked. Other temperatures are nearly unchecked, and the cold values can be much lower still, as Si₃N₄'s was at 100 K.", "at_300_k_w_per_m_k": 0.863, "along_x_y_and_z_at_300_k_w_per_m_k": [0.845, 0.9, 0.844], "by_temperature_w_per_m_k": {"100 K": 0.45, "150 K": 0.617, "200 K": 0.729, "250 K": 0.807, "300 K": 0.863, "400 K": 0.936, "500 K": 0.979, "600 K": 1.01}}, "dielectric_response": {"method": "Perturbation theory in r²SCAN+rVV10 by our DFT code, on a shifted 2×2×2 mesh, with the ions' part from the harmonic modes at Γ. One soft mode can dominate that part in a cell.", "known_error": "These weren't themselves checked against measurements. In 356 oxide cells both constants were a median 2% above those of a method in VASP, whose static constant erred by about 25% against measured oxides. That one was 1.6 to 1.8 times too high for five of nine films with much La or Zr, and only 0.4 to 0.6 of the four highest measured constants, those of Nb₂O₅, SrTa₂O₆, LaLuO₃ and a bismuth borate.", "electronic_dielectric_constant": 2.55, "static_dielectric_constant": 7.01, "mean_born_charges_e": {"Al": 2.66, "B": 2.06, "Ca": 2.37, "O": -1.71, "Si": 3.07}}, "run_times": ["r²SCAN+rVV10 relaxation, perturbation theory with a field and Allen–Feldman sums in our DFT code (97 atoms): 383 s on 16 vCPUs (AMD EPYC)."]}